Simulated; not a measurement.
{"film": "amorphous In–Ga oxide (In:Ga = 3:1)", "defect": "an oxygen vacancy", "series": "Oxygen vacancies in amorphous In–Ga oxide (In:Ga = 3:1), from site to site", "method": "Plane-wave PAW DFT in our DFT code, at the one k-point (¼, ¼, ¼) and at the film's own fixed lattice. r²SCAN found the structures, with the middle of a smooth cutoff at 330 eV in the searches and then at 540 eV. HSE06, DD-PBE0 and HISS are single points at those structures, at 510 eV. DD-PBE0 has 1/ε∞ = 0.255 of exact exchange, by the film's calculated ε∞, and HISS is a double range-separated hybrid. An even number of electrons was relaxed without spin, and then tested for a lower magnetic state in r²SCAN, but in the hybrids only at saddles with a narrow gap. \"HSE06, relaxed\" is no single point, but has each structure converged again in HSE06. At each charge DFT relaxed starting structures about the site, and for a full shell that stayed there a learned potential proposed more. The lowest form at the site was taken, which needn't be the lowest in the cell. Where hops were searched, it then settled, step by step, into any lower minimum that it reaches with its electrons kept, either over less than 0.2 eV or, if that minimum is no hop away, by a way no higher than its lowest hop. Values are for the settled form unless they say otherwise. A vacancy lies at that O site of the perfect film which is left over when all O are matched to those by the least movement, so it can move while trapped electrons stay on some of the same metals. An ionised one often settles at another site, and its main level then includes that move. Annealing, which wasn't done, would let an ionised one find lower sites and the glass close up further about it, and so raise its levels. A formation energy has the Fermi level at the conduction edge, counts O from ½O₂ and H from ½H₂ at rest, and has Kumagai and Oba's correction for a charge's images. A level (q/q′) is the Fermi level at which those charges tie. Levels are counted from the same method's conduction edge in the perfect cell, with its atoms at rest, so a negative one is in the gap and a positive one in the band. That edge is at Γ, from a 2×2×2 mesh. Electrons that spread over more than a quarter of the atoms are the band's, and give no value. Atoms' shares and charges, lengths and harmonic wavenumbers are r²SCAN's. A free energy adds the ideal gas and three modes for each atom that comes or goes, and no other change in the film's vibrations or edges. To see whether the glass itself had relaxed, each full shell's form was undone, with any missing O put back in the best of up to 25 holes. A form one hop away wasn't, and may include such a gain. It's the end of one of the lowest few hops, and others may end lower. In, Ga and Zn count as bonded to O within 2.65, 2.35 and 2.5 Å, and to H within 2.45, 2.2 and 2.25. A bond to O is broken or made if it passes that by 0.15 Å on both sides. Coordinates are in Å from the O, the vacant site, the H or the middle of two H.", "film's_making": "The film is modelled by 8 cubic, periodic and stoichiometric cells of 180 atoms, with no surface and no hydrogen of their own. A learned potential cooled each from a melt, at 10 K/ps from 1,900 to 700 K, at no pressure. r²SCAN relaxed the cells to zero pressure, though a cube keeps a shear stress of about 1 GPa, and aged them: it put a vacancy (neutral, and +2) or a proton at each O, or a hydride beside each metal atom, relaxed, undid that and relaxed again, and kept any form that was over 0.04 eV lower with no O–O or metal–metal bond. A wider search can still find lower ones. A sputtered or ALD film isn't made so, and its structure may differ.", "known_errors": "At 34 sites r²SCAN's search was repeated with twice the effort and another seed. Of their 60 forms, 49 kept their energy within 0.05 eV. Seven came out lower, by up to 0.4 eV (about 30% of r²SCAN's gap), and four higher, by up to 0.75. Forms in five compositions were relaxed again in cells eight times as large, in r²SCAN at the lower cutoff and with no new search. Some bare vacancies then gave their electrons to the band, and fell by 0.4 to 1.5 eV (30% of r²SCAN's gap or more), so the small cell can hold forms that a film wouldn't. They were all three neutral ones whose filled level lay within 0.3 eV of the conduction edge, three of 13 from there to 0.7, and seven of nine at +1 within 0.6, but none of 13 deeper forms. With electrons kept at the defect, 39 levels moved by 0.05 eV (root mean square; 4% of that gap), and 81 formation energies by 0.06, but 20 others, in which more than five atoms move over 0.5 Å, by 0.18 (15%). At the same structures, 16 r²SCAN levels differed in VASP by 0.04 eV, and 40 formation energies by 0.07 (root mean squares; 3 and 5% of the gap). From each method's conduction edge, 29 levels lay on average 0.57 eV higher in r²SCAN than in the RPA with G₀W₀'s edge, and 0.40 higher in HSE06 (19 and 14% of G₀W₀'s gap). DD-PBE0's and HISS's differed from the RPA's by 2 and 5% of it (root mean squares), though their gaps are 17% wider. Where the ionised vacancy barely stays at its site, how far it settles depends on the search. ", "lab_check": "We found no measured thermodynamic level or formation energy of this defect in an amorphous film, so those and their trends with composition are unchecked. In crystalline ZnO, each method makes the vacancy deep, with no stable +1 charge, as is observed. Its filled level's depth there was 32% (1.0 eV) less than its absorption peak's energy in HSE06, which misses our bar of 0.8 eV, and 9 to 11% less in DD-PBE0 and HISS. With no bar set, 53 neutral vacancies' filled levels in amorphous InGaZnO₄ were compared with the mean optical depths of states in two sorts of transistor, which were put down to vacancies only by comparison with DFT. On average HSE06's were 17 and 31% too shallow, DD-PBE0's 36 and 13% too deep, and HISS's within 15%. HSE06's gap of amorphous InGaZnO₄ is 21% under measured ones, and DD-PBE0's and HISS's are 8 to 9% over.", "cell": {"atoms": "In54 Ga18 O108", "side_Å": 13.27, "film's_density_g/cm³": 6.51}, "site": "cell 1, site 148 (InGa2), an O that was chosen at random, apart from its cell's others", "that_O_in_the_perfect_film": {"its_metals_(and_how_many_O_each_has)": "Ga at 1.93 Å (5 O), Ga at 1.93 Å (5 O), In at 2.13 Å (5 O)", "Bader_charge_e": -1.32, "electron's_potential_energy_over_the_mean_at_O_eV": 0.23, "atoms_within_3.5_Å_xyz": "O 0.00 0.00 0.00; Ga 1.82 -0.05 0.63; Ga -0.30 -0.12 -1.90; In -0.70 1.15 1.66; O 1.47 1.33 1.90; O 2.05 -1.88 0.05; O 0.38 1.54 -2.47; O -1.37 -1.76 -1.98; O 2.85 0.87 -0.62; O -2.27 2.11 0.57; O 1.07 -1.12 -2.75; O -2.23 0.64 -2.33; O 0.50 -1.89 2.68; In -3.10 -0.99 -1.06; O -3.31 -0.32 0.91; Ga 1.99 2.20 -1.80; In 0.53 -3.30 1.01"}, "cell's_gap_eV": {"r²SCAN": 1.26, "HSE06": 2.26, "DD-PBE0": 3.0, "HISS": 3.22, "HSE06, relaxed": 2.33}, "calculated_static_permittivity_in_the_correction": 15.0, "charges": [{"charge": "+2", "starting_structures": "22, of which 22 went to another place or bonding", "film's_change": {"furthest_move": "In by 1.53 Å", "move_over_0.5_Å": "3 In, 3 O and 1 Ga", "bonds_broken": "4 In–O", "bonds_made": "4 In–O and 1 Ga–O"}, "atoms_within_3.5_Å_xyz": "O 0.60 1.07 0.99; Ga 1.96 -0.07 0.62; In -1.33 0.83 1.66; O 1.90 -1.82 0.04; Ga -0.43 -0.19 -2.71; O -2.64 -0.67 0.88; O 0.30 1.49 -2.48; O -1.26 -1.78 -2.03; O 2.90 0.90 -0.63; O 1.18 -1.10 -2.86; O 0.48 -1.85 2.70; O -2.31 0.62 -2.41; In -3.04 -1.07 -1.12; Ga 1.93 2.16 -1.85", "formation_energy_eV": {"r²SCAN": 2.05, "HSE06": 2.0, "DD-PBE0": 2.65, "HISS": 2.89, "HSE06, relaxed": 2.11}, "of_which_the_images'_correction_in_r²SCAN_eV": 0.35, "a_lower_form_one_hop_away": {"hop": "the vacancy moves", "barrier_in_r²SCAN_eV": 1.02, "formation_energy_eV": {"r²SCAN": 1.52, "HSE06": 1.67, "DD-PBE0": 2.32, "HISS": 2.71, "HSE06, relaxed": 1.77}, "notes": ["This site's list of hops leaves it out, as its search keeps only one for each place and each highest saddle.", "As an exception, this one was undone too, in r²SCAN at the lower cutoff, which showed no gain of the film's own of over 0.05 eV."]}}, {"charge": "+1", "starting_structures": "2, of which 2 gave electrons to the conduction band", "no_form": "r²SCAN found none here, and the hybrids weren't tried."}, {"charge": "0", "starting_structures": "29, of which 11 gave electrons to the conduction band", "trapped_electrons": {"of_the_highest_filled_level": "In with 3 O has 23% (and gains 0.69 e), Ga with 4 O has 16% (and gains 0.46 e)", "closest_of_those_metals": "In–Ga at 2.64 Å, against 2.97 in the perfect film"}, "film's_change": {"furthest_move": "O by 0.75 Å", "move_over_0.5_Å": "2 O and 1 Ga", "bonds_broken": "1 In–O", "bonds_made": "1 In–O and 1 Ga–O"}, "atoms_within_3.5_Å_xyz": "Ga 1.78 -0.01 0.90; In -0.54 0.99 1.68; O 0.08 1.43 -2.01; O 1.83 -1.87 0.07; Ga -0.50 -0.21 -2.63; O 2.70 0.77 -0.53; O -2.13 2.00 0.56; O -1.38 -1.80 -2.01; Ga 1.80 2.08 -1.68; O 1.09 -1.13 -2.89; O -3.31 -0.39 0.84; O 2.05 1.46 2.34", "trapped_electrons'_Kohn–Sham_level_eV": {"r²SCAN": -0.56, "HSE06": -1.08, "DD-PBE0": -1.77, "HISS": -1.59, "HSE06, relaxed": -1.3}, "formation_energy_eV": {"r²SCAN": 3.27, "HSE06": 3.1, "DD-PBE0": 3.12, "HISS": 3.57, "HSE06, relaxed": 3.09}}], "level_(+2/0)_from_the_conduction_edge_eV": {"r²SCAN": 0.61, "HSE06": 0.55, "DD-PBE0": 0.23, "HISS": 0.34, "HSE06, relaxed": 0.49}, "that_level_with_the_lower_forms_one_hop_away_eV": {"r²SCAN": 0.87, "HSE06": 0.71, "DD-PBE0": 0.4, "HISS": 0.43, "HSE06, relaxed": 0.66}, "stable_charge_at_the_conduction_edge,_before_any_hop": {"r²SCAN": "+2", "HSE06": "+2", "DD-PBE0": "+2", "HISS": "+2", "HSE06, relaxed": "+2"}, "those_methods_agree_on_it": true, "notes": ["At charge +2, the film doesn't go back once the defect is undone, but in r²SCAN stays 0.12 eV over where it began."], "note_on_the_runs": "A run of rough relaxations has up to four, with the time of all and the steps of the longest.", "run_times": ["rough r²SCAN relaxations of a search, in our DFT code, 31 runs (179 to 180 atoms): 92 to 756 s each on 8 vCPUs (AMD EPYC, Intel Xeon).", "relaxations with a learned potential, and not DFT (179 atoms): 10 s on one shared H100.", "r²SCAN relaxation and single point, in our DFT code, 4 runs (179 to 180 atoms): 186 to 399 s each on 8 vCPUs (AMD EPYC).", "single points in HSE06, DD-PBE0, HISS, with the search for lower states, in our DFT code, 3 runs (179 to 180 atoms): 38 to 48 s each on one H200.", "HSE06 relaxation and single point, in our DFT code, 3 runs (179 to 180 atoms): 22 to 31 s each on one H200.", "the molecule O₂ in each method, in our DFT code (2 atoms): 43 s on one H200.", "r²SCAN force constants by finite differences, in our DFT code (180 atoms): 293 s on 8 vCPUs (AMD EPYC).", "r²SCAN saddle search and single point, in our DFT code (179 atoms): 257 s on 8 vCPUs (AMD EPYC).", "single points in HSE06, DD-PBE0, HISS, with the search for lower states, in our DFT code (179 atoms): 39 s on one H100.", "HSE06 relaxation and single point, in our DFT code (179 atoms): 22 s on one H100.", "rough r²SCAN relaxations of a search, in our DFT code, 8 runs (180 atoms): 139 to 1,174 s each on 4 vCPUs (AMD EPYC, Intel Xeon).", "rough r²SCAN relaxations of a search, in our DFT code (180 atoms): 10 s on one H200.", "r²SCAN relaxation and single point, in our DFT code (180 atoms): 19 s on one H200.", "single points in r²SCAN, HSE06, DD-PBE0, HISS, with the search for lower states, in our DFT code (180 atoms): 139 s on one H200.", "single points in HSE06, with the search for lower states, in our DFT code (180 atoms): 42 s on one H200."]}